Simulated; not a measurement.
{"formula": "La2Ni4Si3P", "space_group": "P4mm", "property": "orbital make-up of the electronic states", "method": {"name": "r²SCAN, with Löwdin's projections of the states", "program": "our DFT code", "known_error": "In our tests on 61 crystals, our DFT code and VASP agreed within 0.05 eV on a centre and 1 point on a share nine times in ten, but another choice of orbitals often changes a share by 10 to 60% of itself, and typically moves a centre by 0.1 eV, or by 0.3 for an early metal's d and 0.7 for a metal's p."}, "notes": ["Our DFT code projects the states on free atoms' orbitals, made orthogonal by Löwdin's method, and our own script averages over energy, so counts and shares are approximate.", "A shell's centre is the mean energy of the middle 80% of its filled states, over all its element's atoms, and its marks are the means around their 10% and 90% points. Its count includes its share of the bonds, so a formally empty shell has one too.", "Energies are from the Fermi level, and states are counted down to −12 eV, or −17 for La 5d, Si 3p and P 3p. A shell may have gaps between its marks, so its centre is a mean and needn't be a level. Weight in a distant band can pull a mark far out, and the centre too.", "Densities of states are of both spins, and are converged to about 5%, except beside narrow peaks and in dips. Those at the Fermi level are averaged over about 0.1 eV, so beside a steep edge they take in its tail.", "The rest of the states lies in shells that aren't named, such as most elements' outer s, or in no orbital, as between the atoms. Most metals' empty p shells aren't projected on, so their neighbours' counts and shares take in part of that weight.", "The d shell of La is wide enough to take in part of the neighbours' states, so its weight in the filled states and at the Fermi level can be too high.", "The f shell of La is empty in the free atom, so its count is mixed in from other states, and its weight in the filled states and at the Fermi level depends much on the projection."], "structure": {"cell": {"a": 4.073, "c": 9.659}, "sites": [["La", "1a", 0, 0, 0], ["La", "1b", 0.5, 0.5, 0.4937], ["Ni", "2c", 0.5, 0, 0.2425], ["Ni", "2c", 0.5, 0, 0.7483], ["Si", "1a", 0, 0, 0.3634], ["Si", "1a", 0, 0, 0.6305], ["Si", "1b", 0.5, 0.5, 0.8598], ["P", "1b", 0.5, 0.5, 0.1289]], "relaxed_in": "r²SCAN", "starting_structure": "a calculated one, made by putting other elements into a structure from the Materials Project or the Crystallography Open Database and relaxing it with the learned potential PET-OMat"}, "values": {"filled_shells": {"La 5d": {"electrons_per_atom": 2.4, "centre_eV": -2.95, "lower_mark_eV": null, "upper_mark_eV": -0.3}, "La 4f": {"electrons_per_atom": 0.2, "centre_eV": -2.25, "lower_mark_eV": -5.8, "upper_mark_eV": -0.3}, "Ni 3d": {"electrons_per_atom": 8.9, "centre_eV": -2.14, "lower_mark_eV": -3.7, "upper_mark_eV": -0.7}, "Si 3p": {"electrons_per_atom": 3.0, "centre_eV": -3.33, "lower_mark_eV": -7.1, "upper_mark_eV": -0.7}, "P 3p": {"electrons_per_atom": 3.8, "centre_eV": -4.26, "lower_mark_eV": -6.4, "upper_mark_eV": -1.3}}, "states_at_the_fermi_level_per_eV_per_atom": 0.59, "mean_states_per_eV_per_atom_in_ranges_from_the_fermi_level": {"−1.5 to 0 eV": 0.78, "−0.3 to 0 eV": 0.75, "0 to 0.3 eV": 0.48, "0 to 1.5 eV": 0.33}, "shares_at_the_fermi_level_percent": {"Ni 3d": 47, "La 5d": 20, "Si 3p": 19, "P 3p": 3, "La 4f": 2, "the rest": 8}, "states_at_the_fermi_level_per_eV_per_atom_of_its_element": {"La 5d": 0.6, "La 4f": 0.072, "Ni 3d": 0.68, "Si 3p": 0.37, "P 3p": 0.18}}, "ground_state": {"method": "r²SCAN", "program": "our DFT code", "energy_above_hull_meV_per_atom": 67, "magnetic_order": "none"}, "notes_on_the_results": {"notes": ["Part of La 5d lies far down, among the s bands, which pull its lower mark down to −8.5 eV, so that isn't given as a value.", "Within 1.5 eV of the Fermi level the density of states, per eV and atom and averaged over about 0.1 eV, is highest (1.41) at −0.50 eV. It stays above half of that from −0.72 to −0.08 eV. Within 1.5 eV of the Fermi level it is lowest (0.15) at +1.15 eV."]}, "run_times": {"this_property": ["Our DFT code, r²SCAN single point with density of states (10 atoms, 324 k-points, 1,792-point k-mesh for the density of states): 26 s on 16 vCPUs (AMD EPYC)."]}}